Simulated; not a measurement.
{"material": "A free film of α-PbO₂-type (Pbcn) SnO2 with (001) faces, 4 layers of cations thick, at its crystal's own lattice, bare", "series": ["A free film of a compound in the phase α-PbO₂-type (Pbcn) with (001) faces, 4 layers of cations thick, at its crystal's own lattice, bare. What changes is the compound.", "A free film of α-PbO₂-type (Pbcn) SnO2 with (001) faces, at its crystal's own lattice, bare. What changes is the thickness."], "method": "Plane-wave PAW DFT in VASP 6.6.1, with static nuclei and a 600 eV cutoff, on a neutral periodic film of Sn8O16 with 14 Å of vacuum and a dipole correction. It was cut from the crystal's r²SCAN+rVV10 structure (indexed on a cell of 4.724, 5.730 and 5.230 Å at 90.0°, 90.0° and 90.0°), with a face of 4.724 × 5.730 Å at 90.0°. Energies are on a 2×3 k-mesh that is shifted off Γ. Levels are on a 4×4 one with Γ, which can miss a band's edge, and so are HSE06's energies, as differences from r²SCAN+rVV10's. One-shot HSE06 is HSE06's energy and levels on r²SCAN+rVV10's orbitals, without self-consistency. There is no vibrational energy, substrate or electrode. The learned potential PET-MAD, with an electrostatic term of ours, relaxed 290 arrangements of a face on 1 cut between the layers of cations, with the inside held, and then 16 whole films. It also relaxed 12 starts made from the forms that like films take at another thickness or strain, in a smaller cell or in a like compound. With steps from PET-MAD, r²SCAN+rVV10 relaxed 4 structures, and this is the lowest that keeps the phase. The others ended +0.00, -0.11 and -0.37 eV from it. No larger cell was searched, and no other phase unless this film or a like one fell into it. Every atom was free, with no symmetry. The other functionals' values are single points on that structure and on its crystal's. By our own marks, a film keeps its phase if at most a twentieth of its middle layers' bonds break, as few are new, and as vectors they lie within 0.35 Å of the crystal's on average. A bond that moves by over 1.2 Å counts as broken.", "known_errors": ["r²SCAN+rVV10's bare surface energies, as means over Wulff shapes, against 17 measured on oxides, nearly all by calorimetry on powders: 28% off on average (our mark is 25%), and 7 are too large in size; the changes between them are 79% off (mark 50%), and 37 of 49 go the right way. This missed our marks. The measurements disagree too: monoclinic ZrO2 has 3.45 J/m² by its heat of solution (Radha et al., 2009), and 1.93 by that of adsorbing water (Drazin and Castro, 2015).", "r²SCAN+rVV10's shifts of the outer atoms, against 18 from diffraction on TiO2, Al2O3, MgO and ZnO: 64% off on average (our mark is 40%), and 12 are too large in size; 16 of 18 have the right sign. This missed our marks.", "The crystals' ionisation energies in HSE06, one-shot or self-consistent, against 9 from photoemission on oxides and GaN: 7% off on average (our mark is 10%), and 3 are too large in size; the changes between them are 71% off (mark 50%), and 24 of 27 go the right way. This missed our marks.", "A search with twice the effort, from another seed, found a lower form, by over 0.02 J/m², in 0 of 40 bare films that keep their phase. The largest gain was 0.00 J/m², or 0% of their mean surface energy.", "The records give the forms so found, but a film with no such start may have missed as much.", "In PBEsol, Quantum ESPRESSO's energies for each area differ from VASP's by 1.1% on average, in 82 of our bare films.", "On average over the 16 of our bare SnO2 films that had both, one-shot HSE06 differs from self-consistent HSE06 by 1.1% in the energy for each area, +0.05 eV (+0.6%) in the ionisation energy and +0.01 eV (+0.5%) in the gap."], "doubts": ["Some of these results are doubtful; see the notes after them."], "thickness_at_the_crystal's_density_nm": 1.05, "r²SCAN+rVV10_phase": "Of the 36 bonds that its middle has as cut, it has broken 0, and it has made 0 new. As vectors they lie 0.16 Å from the crystal's. The coordination there is 5.9. So it keeps its phase. It is only metastable, as another film that was found lies 0.37 eV a cell (46 meV per cation) lower in r²SCAN+rVV10, at the same lattice. Of the 36 bonds that that one's middle has as cut, it has broken 8, and it has made 8 new. As vectors they lie 0.89 Å from the crystal's. The coordination there is 6.0. So it has left its phase, as it was cut. Of the compound's crystals that we calculated, each turned and strained to fit, the nearest to its middle is rutile (P4₂/mnm), with the atoms a root-mean-square 0.11 Å off, and the next is α-PbO₂-type (Pbcn), at 0.85 Å.", "energies": {"about": "The film's energy over that of its crystal, for the area of its two faces, so it's their mean.", "surface_energy_J_per_m2": {"r²SCAN+rVV10": 1.932, "r²SCAN": 1.709, "PBEsol": 1.547, "LDA": 1.802, "one-shot HSE06": 1.608, "spread_as_percent_of_the_main_value": 20}, "the_compound's_usual_phase": "rutile (P4₂/mnm)", "the_film's_energy_over_that_phase's_crystal_meV_per_cation": {"r²SCAN+rVV10": 857.4, "r²SCAN": 772.3, "PBEsol": 696.0, "LDA": 798.1, "one-shot HSE06": 739.0}, "its_own_crystal's_part_of_that_meV_per_cation": {"r²SCAN+rVV10": 41.3, "r²SCAN": 50.4, "PBEsol": 42.4, "LDA": 36.8, "one-shot HSE06": 59.5}}, "r²SCAN+rVV10_stress": {"about": "The film's stress beyond its crystal's, as the mean of its two faces. It's positive where a face would shrink, and x is along the cell's first axis.", "surface_stress_N_per_m": {"xx": 2.99, "yy": 2.51, "xy": 0.0}}, "levels_eV": {"the_top's_vacuum_over_the_bottom's": {"r²SCAN+rVV10": 0.0, "r²SCAN": 0.0, "PBEsol": 0.0, "LDA": 0.0}, "about_the_edges": "Against the vacuum beside each face. The film's own edges are its last filled and first empty levels, wherever in the film they lie. The crystal's edges are those of the bulk, placed by the mean potential at the middle layers' cations, so they leave out surface states and confinement.", "the_film's_own_edges": {"r²SCAN+rVV10": {"top": {"ionisation_energy": 7.57, "electron_affinity": 6.43}, "bottom": {"ionisation_energy": 7.57, "electron_affinity": 6.43}, "gap": 1.14}, "one-shot HSE06": {"top": {"ionisation_energy": 8.43, "electron_affinity": 6.26}, "bottom": {"ionisation_energy": 8.43, "electron_affinity": 6.26}, "gap": 2.17}}, "the_crystal's_edges": {"r²SCAN+rVV10": {"top": {"ionisation_energy": 8.47, "electron_affinity": 6.37}, "bottom": {"ionisation_energy": 8.47, "electron_affinity": 6.37}, "gap": 2.1}, "one-shot HSE06": {"top": {"ionisation_energy": 9.32, "electron_affinity": 6.15}, "bottom": {"ionisation_energy": 9.32, "electron_affinity": 6.15}, "gap": 3.17}}}, "r²SCAN+rVV10_structure": {"about": "Coordinations are Hoppe's effective ones, with their weighted bond lengths. An anion's charge is Bader's, with its hydrogens'. A face's anions are those down to 1.2 Å under its outer layer of cations.", "space_group_within_0.05_A": "P2_1/c", "its_cut_leaves_two_like_faces": true, "the_crystal": {"coordination": 6.0, "bond_A": 2.063, "bader_charge_e": 2.59, "anions": ["8 O on 3 cations at 2.07 Å, -1.30 e"]}, "layers_of_cations_from_the_top": {"coordination": [4.8, 5.9, 5.9, 4.8], "bond_A": [2.043, 2.061, 2.061, 2.043], "bader_charge_e": [2.47, 2.59, 2.59, 2.47]}, "spacings_between_them_A": [2.6, 2.64, 2.6], "their_changes_from_the_crystal's_percent": [-0.6, 1.0, -0.6], "each_face's_anions_and_any_foreign_ones_inside": {"top": ["2 O on 2 cations at 1.98 Å, -1.19 e", "2 O on 3 cations at 2.13 Å, -1.27 e"], "bottom": ["2 O on 2 cations at 1.98 Å, -1.19 e", "2 O on 3 cations at 2.13 Å, -1.27 e"]}, "cell_A": [[4.724, 0.0, 0.0], [0.0, 5.73, 0.0], [0.0, 0.0, 23.7]], "fractional_positions": {"O": "0.3004 0.0555 0.7046; 0.2007 0.5556 0.7046; 0.7944 0.1178 0.6343; 0.7066 0.6178 0.6343; 0.2691 0.3891 0.5895; 0.2319 0.8891 0.5895; 0.7712 0.8912 0.5177; 0.7298 0.3912 0.5177; 0.2299 0.1088 0.4823; 0.2712 0.6088 0.4823; 0.7692 0.1110 0.4105; 0.7318 0.6110 0.4105; 0.2944 0.3821 0.3657; 0.2066 0.8821 0.3657; 0.8004 0.4445 0.2954; 0.7006 0.9445 0.2954", "Sn": "0.4568 0.3294 0.6654; 0.0442 0.8295 0.6654; 0.9911 0.1613 0.5557; 0.5100 0.6613 0.5557; 0.0099 0.8387 0.4443; 0.4911 0.3387 0.4443; 0.9568 0.1705 0.3346; 0.5442 0.6706 0.3346"}}, "notes_on_the_results": {"doubts": ["Any faces with which it leaves its phase are passed over, so its faces needn't be those that it has at other thicknesses.", "No barrier towards the lower film was calculated, so this one may only rest on a shoulder on the way there."]}, "run_times": ["a crystal's r²SCAN+rVV10 relaxation in VASP, with steps from PET-MAD, 2 runs (6 to 12 atoms): 398 to 861 s each on 16 vCPUs (AMD EPYC).", "a search of the faces with the learned potential PET-MAD, 2 runs (24 atoms): 77 to 908 s each on 16 vCPUs (AMD EPYC, Intel Xeon).", "a film's r²SCAN+rVV10 relaxation in VASP, with steps from PET-MAD, 4 runs (24 atoms): 552 to 1,386 s each on 16 vCPUs (AMD EPYC).", "relaxations with the learned potential PET-MAD, 2 runs (24 atoms): 29 to 42 s each on 8 vCPUs (AMD EPYC).", "a film's single points in VASP, in r²SCAN+rVV10, r²SCAN, PBEsol and the LDA, with Bader's charges by critic2 (24 atoms): 889 s on 16 vCPUs (AMD EPYC).", "a film's one-shot HSE06 single point in VASP, after one in r²SCAN+rVV10 (24 atoms): 979 s on 16 vCPUs (AMD EPYC).", "a crystal's single points in VASP, in r²SCAN+rVV10, r²SCAN, PBEsol and the LDA, with Bader's charges by critic2, 3 runs (6 to 12 atoms): 265 to 864 s each on 16 vCPUs (AMD EPYC, Intel Xeon).", "a crystal's one-shot HSE06 single point in VASP, after one in r²SCAN+rVV10, 3 runs (6 to 12 atoms): 343 to 1,711 s each on 16 vCPUs (AMD EPYC, Intel Xeon)."]}